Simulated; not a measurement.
{"formula": "BaThBr6", "space_group": "Pmma", "property": "point defect", "of": {"defect": "La on Ba's site"}, "method": {"name": "HSE06 supercell at one k-point, with the atoms held where r²SCAN+rVV10 left them after a search in PBEsol, and corrected for its size", "program": "VASP 6.6.1, with our DFT code for the band gap and the permittivities, and pydefect 0.10.1 for the correction"}, "notes": ["Charges from +1 to −1 were calculated, in a supercell of 48 atoms whose images lie 10.5 Å apart. There, at one mean-value k-point, away from Γ, VASP relaxed ten defect structures with PBEsol, and then, with r²SCAN+rVV10, the best at each charge that the defect held. A relaxation stops, often at its first step in the second functional, once it is predicted to gain under 4 meV more in the first or 8 meV in the second, and that gain is counted. One that runs out of steps may have up to 50 meV left. The size correction (after Kumagai and Oba) uses a static permittivity of 7.4 to 14.3 by axis.", "Only the nearest neighbours are listed, so longer bonds may be left out.", "The remaining notes are on the crystal's structure and ground state.", "The gap of a halide in r²SCAN+rVV10 is typically 25 to 35% too narrow, by our tests.", "With spin–orbit coupling a gap in r²SCAN+rVV10 is usually too narrow, so it needn't be nearer the real one than the gap without."], "caution": "Some of these results are doubtful; see the notes after them.", "structure": {"cell": {"a": 9.434, "b": 4.545, "c": 11.584}, "sites": [["Ba", "2e", 0.25, 0, 0.2472], ["Th", "2f", 0.25, 0.5, 0.7682], ["Br", "2e", 0.25, 0, 0.5899], ["Br", "2f", 0.25, 0.5, 0.0405], ["Br", "4i", 0.0717, 0, 0.8622], ["Br", "4j", 0.0366, 0.5, 0.3497]], "relaxed_in": "r²SCAN+rVV10", "starting_structure": "a calculated one from the Materials Project"}, "values": {"host_band_gap_eV": 4.0, "stable_charges": [1, 0], "further_charges_may_be_stable": true, "transition_levels": [{"charges": "+1/0", "above_valence_band_eV": null, "below_conduction_band_eV": null}]}, "ground_state": {"method": "r²SCAN+rVV10", "program": "our DFT code", "energy_above_hull_meV_per_atom": 45, "magnetic_order": "none"}, "notes_on_the_results": {"notes": ["VASP then ran HSE06 on two of the defect's structures and on the perfect cell, with the atoms held. Those are the states that were stable in r²SCAN or might become so, with any other spin that lay lowest in PBEsol but that neither of the two could hold, and the hybrid hasn't tested any other charge. The valence-band top is the perfect cell's highest level, moved by r²SCAN's step from its k-point to the true top, and the gap of 4.0 eV is HSE06's by our DFT code. These values leave out spin–orbit coupling, which narrows the ground state's gap by 0.17 eV.", "As the Fermi level rises through the gap, the defect's charge goes from +1 to 0. (+1/0) isn't settled: at a charge of 0, the study in r²SCAN, with self-interaction taken out, traps its electron, and the hybrid binds it less than that study does, and by under 0.6 eV if at all, on a structure from that study. It isn't known whether the defect can turn negative.", "Counting from the valence-band top, the study from r²SCAN+rVV10's energies, in the same gap, has (+1/0) at 3.22 eV. That study's energy at a charge of 0 isn't plain r²SCAN's, whose self-interaction tends to spread a carrier. The trapped electron's energy is taken from its orbital, as calculated in the same structure without that carrier.", "At a charge of +1, it has 9 Br at 2.99 to 4.10 Å, where Ba had 9 Br at 3.26 to 3.97 Å.", "With self-interaction taken out, the study in r²SCAN traps an electron 0.78 eV from the conduction-band bottom, at a charge of 0. Methods can differ by half an eV or more on such a carrier, even on one structure.", "Where La has a partly filled d or f shell, its levels are less sure, since its structures and spins come from semilocal functionals, and a hybrid too can misplace such a shell. Much of the conduction-band bottom lies on Th, whose 5f levels r²SCAN+rVV10 misplaces, so the defect's levels are less sure than usual. At a charge of −1 the extra electrons spread widely from each of the search's usual starting structures that settled in PBEsol, whose conduction band lies too low. A DX centre isn't ruled out.", "These further numbers aren't settled. A state at a charge of 0 isn't counted, since a carrier is bound less than in r²SCAN with its self-interaction taken out. If it is counted, then by HSE06's own states, at +1 and 0, (+1/0) lies 0.14 eV below the conduction-band bottom.", "No starting structure put a second electron into the first one's distortion, so a state with two may lie lower than any here, which would deepen its level or add one.", "HSE06 often makes so wide a gap too narrow, by a few tenths of an eV or, in the widest, by over 2 eV, so levels may lie further from one edge or both than is given, and one just inside the true gap may be missed."], "on_the_method": {"known_error": "Twenty donors' levels were 0.13 eV from measured ones on average, but the eight deeper than 0.1 eV were 0.3 off and the worst 1.2."}}, "run_times": {"this_property": ["Our DFT code, r²SCAN single point, 2 runs (16 atoms): 12 s (20 k-points) and 25 s (84 k-points) on 4 vCPUs (AMD EPYC).", "Our DFT code, r²SCAN single point with band energies, 2 runs (16 atoms, 20 k-points): 8 s (bands at 26 k-points) and 18 s (bands at 55 k-points) on 16 vCPUs (AMD EPYC).", "Our DFT code, HSE06 single point with band energies (16 atoms, 20 k-points, bands at 2 k-points): 3.4 min on 16 vCPUs (Intel Xeon).", "Our DFT code, r²SCAN single point with band energies (16 atoms, 63 k-points, bands at 4 k-points): 12 s on 4 vCPUs (Intel Xeon).", "Our DFT code, r²SCAN DFPT Γ-point phonons, permittivity and Born charges with their ground state (16 atoms, 20 k-points, further k-points of its own for the field's response): 46 s on 16 vCPUs (Intel Xeon).", "pydefect, finite-size charge corrections, 20 runs: 2 to 3 s each on 4 vCPUs, summing to 44 s.", "Its runs, timed or not, include those on the perfect crystal, and the semilocal search for the defect's structures."]}}